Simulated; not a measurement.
{"molecule": "In(MeCp)", "what": "The cross section and rate for the ionisation of (methylcyclopentadienyl)indium by electrons, with its polarisability, in the gas", "formula": "C6H7In", "ligands": {"MeCp": "methylcyclopentadienyl"}, "about": "Each species is calculated as one molecule in vacuum, in its lowest form found. Molecules are chosen to fill series, and some have never been made.", "series": ["The ions of M(MeCp), in the gas", "The ions of InX, in the gas", "The ions of In(MeCp)Meₙ, in the gas"], "method": {"structure": "The lowest form found of the neutral, a singlet, from starts that the learned potential OrbMol-v2 proposed. It was relaxed in ωB97X-D3(BJ), in PySCF.", "cross_section": "The binary-encounter-Bethe (BEB) model of Kim and Rudd (Phys. Rev. A 50, 3954), a formula with no fitted constant, on the binding and kinetic energies of Hartree–Fock orbitals from PySCF 2.15.1. Those are in def2-TZVP. The level with the largest share (86%) of the orbital that ωB97X-D3(BJ)'s ion lacks is moved to ωB97M-V's vertical ionisation energy, as is any that lies above that, and the others keep Hartree–Fock's energies, which are often too deep. The rates depend strongly on those levels, so they're rougher than the peak. It's the total over all the ions that a collision gives, but leaves out excitation followed by autoionisation. Orbitals of like energies are listed together. Atoms beyond Ne have that basis uncontracted, and SBKJC core potentials, after Huo and Kim (Chem. Phys. Lett. 319, 576). Ionisation from those cores is left out.", "on_G₀W₀'s_levels": "The same sum, on ωB97X-D3(BJ)'s orbitals in that basis, with their binding energies from PySCF's G₀W₀ (density-fitted, by analytic continuation), and with no level moved. Each estimates a band of the photoelectron spectrum, without spin–orbit coupling, though beyond about 20 eV a real band often breaks up into satellites. Levels that DFT puts deeper than 40 eV only keep DFT's energies, and are marked so. A level's make-up is Löwdin's, in the free atoms' orbitals.", "dipole_and_polarisability": "ωB97M-V without its VV10 term, in PySCF, with all electrons in x2c-TZVPPall and diffuse functions. The polarisability is the electronic part alone, from the dipole in small static fields."}, "checks_against_measurements": ["On 13 measured peak cross sections of main-group molecules (etchants, CO2 and halides of Si, Ga, Ge and Sn), BEB on Hartree–Fock's levels is off by a mean of 1.54 Å² (20.6%), and it misses the limits that were set beforehand (20% in values, 50% in their differences, and 85% of those with the right sign). Its mean signed error is -9.8%, and its largest is 3.71 Å². Its differences between related molecules are 38% off, and 10 of the 11 that are clearly not zero have the right sign. On those 13, BEB on G₀W₀'s levels is off by 22.7%, and misses the limits too. On 7 more (alcohols, oxides of nitrogen and C2H2), which are too few to judge, the two are off by 12.5% and 20.6%, or 16.1% and 19.5% with a rough value for SiMe4.", "The rates, and the cross sections away from the peak, aren't checked.", "On 240 measured photoelectron bands up to 20 eV, of 50 small closed-shell molecules with no metal (matched in order), G₀W₀ is off by a mean of 0.24 eV (1.6%) and at most 1.0 eV, which passes the limit of 3% that was set beforehand. On 58 measured first bands of closed shells, many with heavy atoms, G₀W₀ is off by a mean of 0.15 eV (1.3%) and at most 0.5 eV, which passes the limit of 3% that was set beforehand. Radicals' aren't checked.", "On 16 measured polarisabilities (of hydrides, halides, three metallocenes and OsO4), ωB97M-V is off by a mean of 0.31 Å³ (3.6%), which passes the limit of 6% that was set beforehand, as do its trends. It had no case like this one, so this counts as unchecked."], "vertical_ionisation_energy_eV": {"ωB97M-V": 8.07, "PBE0-D3(BJ)": 8.04, "r²SCAN-D4": 8.01, "B2GP-PLYP-D3(BJ)": 8.12, "CCSD(T)": 8.15}, "Hartree–Fock_orbitals_[binding_eV,kinetic_eV,electrons]": [[8.3, 27.3, 2, "moved to the ionisation energy"], [8.4, 20.7, 2], [8.5, 27.8, 2], [13.5, 35.6, 2], [14.0, 38.8, 2], [14.5, 26.4, 2], [14.7, 34.3, 4], [15.6, 28.3, 2], [16.0, 23.1, 2], [18.3, 30.8, 2], [19.5, 33.5, 2], [20.1, 35.1, 2], [24.3, 42.0, 2], [25.7, 54.3, 2], [27.0, 111.7, 6], [27.0, 122.3, 4], [27.7, 54.0, 2], [31.9, 38.1, 2], [96.4, 89.5, 6], [143.8, 59.8, 2], [305.6, 435.9, 12]], "BEB_cross_section_Å²": {"10 eV": 1.22, "12 eV": 2.6, "15 eV": 4.47, "20 eV": 8.07, "30 eV": 13.1, "50 eV": 17.3, "70 eV": 18.1, "100 eV": 17.5, "200 eV": 13.8, "500 eV": 8.21, "1000 eV": 5.01}, "its_peak": {"eV": 70, "Å²": 18.1}, "BEB_rate_coefficient_for_Maxwellian_electrons_m³_per_s": {"kT = 2 eV": {"value": 1.3e-15, "with_the_methods'_highest_and_lowest_ionisation_energies": [1.3e-15, 1.3e-15]}, "kT = 3 eV": {"value": 7.1e-15, "with_the_methods'_highest_and_lowest_ionisation_energies": [7e-15, 7.2e-15]}, "kT = 5 eV": {"value": 3.4e-14, "with_the_methods'_highest_and_lowest_ionisation_energies": [3.4e-14, 3.4e-14]}, "kT = 10 eV": {"value": 1.4e-13, "with_the_methods'_highest_and_lowest_ionisation_energies": [1.4e-13, 1.4e-13]}}, "on_G₀W₀'s_levels": {"G₀W₀_levels_[binding_eV,kinetic_eV,electrons,make-up]": [[8.2, 31.0, 2, "86% C 2p"], [8.4, 29.7, 2, "91% C 2p"], [8.9, 21.9, 2, "73% In 5s"], [12.3, 36.4, 2, "73% C 2p, 25% H 1s"], [12.6, 39.4, 2, "88% C 2p"], [13.2, 36.2, 4, "72% C 2p, 24% H 1s"], [13.5, 25.9, 2, "64% C 2p, 24% H 1s"], [14.5, 23.2, 2, "75% C 2p"], [14.5, 28.8, 2, "61% C 2p, 33% H 1s"], [16.4, 32.7, 2, "63% C 2p, 21% H 1s"], [17.3, 33.1, 2, "53% C 2p, 25% H 1s"], [17.8, 35.8, 2, "51% C 2p, 23% C 2s"], [21.0, 45.0, 2, "44% C 2s, 29% C 2p"], [22.0, 64.7, 2, "40% C 2s, 26% In 4d"], [23.5, 97.8, 2, "73% In 4d"], [23.5, 117.9, 8, "96% In 4d"], [23.8, 45.5, 2, "51% C 2s, 21% C 2p"], [26.6, 38.6, 2, "63% C 2s, 24% C 2p"], [84.3, 89.8, 6, "100% In 4p", "DFT's"], [127.4, 60.5, 2, "100% In 4s", "DFT's"], [279.5, 435.4, 12, "99% C 1s", "DFT's"]], "BEB_cross_section_Å²": {"10 eV": 1.0, "12 eV": 2.28, "15 eV": 4.6, "20 eV": 8.8, "30 eV": 14.6, "50 eV": 19.2, "70 eV": 20.0, "100 eV": 19.3, "200 eV": 15.3, "500 eV": 9.03, "1000 eV": 5.51}, "its_peak": {"eV": 70, "Å²": 20.0}, "BEB_rate_coefficient_for_Maxwellian_electrons_m³_per_s": {"kT = 2 eV": 1.2e-15, "kT = 3 eV": 6.9e-15, "kT = 5 eV": 3.6e-14, "kT = 10 eV": 1.6e-13}, "agreement": "Its first level, at 8.18 eV, is 1% above ωB97M-V's vertical ionisation energy. Its peak is 11% above that on Hartree–Fock's levels, and its rate at kT = 3 eV is 3% below theirs."}, "in_ωB97M-V": {"dipole_moment_D": 0.66, "mean_polarisability_Å³": 16.5}, "atoms_in_ωB97X-D3(BJ)_Å": "In 0.000 0.000 0.000; C 2.281 -1.196 -0.176; C 1.918 -0.878 -1.514; C 1.665 -1.860 -2.627; C 1.929 0.540 -1.628; C 2.308 1.092 -0.372; C 2.526 0.018 0.527; H 2.388 -2.204 0.228; H 0.967 -1.452 -3.374; H 1.242 -2.802 -2.245; H 2.603 -2.108 -3.151; H 1.716 1.103 -2.539; H 2.427 2.153 -0.147; H 2.842 0.104 1.567", "run_times": ["ωB97X-D3(BJ) relaxations of a neutral species, with its vibrations, and its single points in four functionals and with spin–orbit coupling, and its ions at that structure, its Hartree–Fock orbitals and its dipole in small fields, in PySCF (14 atoms): 506 s on 8 vCPUs (AMD EPYC).", "ωB97X-D3(BJ) single points of a neutral and its cation, with the neutral's Hartree–Fock orbitals and G0W0 levels, in PySCF (14 atoms): 93 s on 8 vCPUs (AMD EPYC)."]}